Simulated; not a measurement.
{"formula": "Sr2LaRuO6", "space_group": "P2_1/c", "property": "effective masses", "method": {"name": "r²SCAN without spin–orbit coupling or phonons, as the bare bands' conductivity masses, averaged over each edge's carriers at 300 K", "program": "The DFT code and BoltzTraP2 26.3.1", "known_error": "We have no test on magnets or on bands as narrow as its holes', whose masses depend strongly on the functional, and whose real carriers often hop as small polarons."}, "notes": ["A carrier's mass is the harmonic mean over directions.", "The distance to the next band is the least at one k-point, among the states within 0.1 eV of the edge.", "The moments are held in their order, which a real crystal may have lost at 300 K. Another order, even of nearly the same energy, can halve or double a heavy mass.", "Values are capped at 50 mₑ. A heavier mass is only rough, and the interpolation's noise can make it far too light.", "Coordinates of k are in the reciprocal axes of the conventional cell.", "The remaining notes are on the crystal's structure and ground state.", "r²SCAN can choose the wrong magnetic order, or give one to a crystal that really has none."], "caution": "Some of these results are doubtful; see the notes after them.", "structure": {"cell": {"a": 5.857, "b": 5.997, "c": 10.134, "beta": 124.49}, "sites": [["Sr", "4e", 0.2641, 0.0468, 0.7502], ["La", "2a", 0, 0, 0], ["Ru", "2d", 0.5, 0, 0.5], ["O", "4e", 0.1832, 0.0331, 0.2761], ["O", "4e", 0.2784, 0.6858, 0.0466], ["O", "4e", 0.3742, 0.2314, 0.054]], "relaxed_in": "r²SCAN", "starting_structure": "a calculated one from the Alexandria database"}, "values": {"electron_mass_mₑ": 1.3, "electron_masses_by_direction_mₑ": {"along b": 0.76, "along a": 0.96, "normal to the ab plane": "over 50"}, "electron_density_of_states_mass_mₑ": 2.2, "effective_density_of_conduction_states_at_300_K_per_cm3": 8.4e+19, "conduction_bottom_at": "zone-boundary point k = (0, 0, 0.5)", "distance_to_the_next_conduction_band_of_its_spin_eV": 0.27, "hole_mass_mₑ": 3.8, "hole_masses_by_direction_mₑ": {"along b": 2.3, "along a": 3.2, "normal to the ab plane": 32}, "hole_density_of_states_mass_mₑ": 5.3, "effective_density_of_valence_states_at_300_K_per_cm3": 3.1e+20, "valence_top_at": "zone-boundary point k = (0.5, 0.5, 0)", "distance_to_the_next_valence_band_of_its_spin_eV": 0.06}, "ground_state": {"method": "r²SCAN", "program": "dft", "energy_above_hull_meV_per_atom": 25, "magnetic_order": "antiferromagnetic"}, "notes_on_the_results": {"notes": ["Electrons, whose edge lies at the zone-boundary point k = (0, 0, 0.5): 0.76 mₑ along b, 0.96 along a and 180 normal to the ab plane, with a harmonic mean of 1.27. Their density-of-states mass, with all bands and valleys, is 2.23 mₑ. At the edge's own wavevector, the next band of its spin lies 0.45 eV higher. Among the states within 0.1 eV of the edge, that vertical distance falls to about 0.27 eV.", "The gap of these bands, 1.28 eV, is well under HSE06's, 2.57, so their edges may be other states than the real ones, or have other shapes.", "A check of the slopes at some points suggests that the interpolation makes the holes about 8% too light.", "The remaining notes are on the crystal's structure and ground state.", "Without a U, the gap in r²SCAN of a compound with moments on an open d shell can be several times too narrow.", "The ground state leaves out spin–orbit coupling, which is strong on Ru, and can change or remove the moments, and with them the order and any gap."]}, "run_times": {"this_property": ["r²SCAN single point with band energies, 5 runs (20 atoms, 140 k-points, spin-polarised): from 37 s (bands at 101 k-points) to 90 s (bands at 320 k-points) on 16 vCPUs (AMD EPYC), summing to 5.9 min.", "BoltzTraP2, band interpolation and Boltzmann transport (20 atoms, 12 bands, 633 irreducible k-points): 8 s on 4 vCPUs (AMD EPYC).", "Together these used 95 vCPU-minutes."]}}